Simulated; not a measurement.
{"formula": "CeCo12B6", "space_group": "R-3m", "property": "electric field gradients and quadrupole couplings", "method": {"name": "r²SCAN", "program": "dft", "known_error": "In our tests on 74 crystals, none a known magnet or with a U, 83 quadrupole couplings lay typically 10% from the measured ones, but small ones can be far off, and in four salts with nearly degenerate d orbitals Fe's Mössbauer splittings were mostly 1.6 to 3 times too large."}, "notes": ["The gradients are for atoms at rest. Vzz is the tensor's principal value of largest size. A coupling is the size of eQVzz/h, for the isotope's tabulated quadrupole moment Q (Stone, IAEA, INDC(NDS)-0833, 2021). A site's number counts its element's sites in the structure's order.", "Spin–orbit coupling is left out, which can move the gradients at and beside Ce. In our tests it moved some heavy elements' by next to nothing, and Bi's in Bi₂Se₃ by over half.", "The gradients are those of the magnetic state, whose order, uneven filling of the orbitals or slight distortion can give a site a gradient or an asymmetry that the structure's symmetry forbids. Where it makes a site's atoms differ, the largest is given. An NQR line leaves out the hyperfine field of that order, which would split it.", "The remaining notes are on the crystal's structure and ground state.", "r²SCAN leaves the 4f electron of trivalent Ce at the Fermi level, which can make an insulator a metal. A partly filled 4f shell has several states in r²SCAN, and a calculation can end in one that is up to 0.1 eV per atom above the lowest.", "r²SCAN can give a metal moments that are too large, or that the real one lacks, and can choose the wrong order."], "caution": "Some of these results are doubtful; see the notes after them.", "values": {"sites": {"Ce": {"Vzz_1e21_V_per_m2": null}, "Co1": {"Vzz_1e21_V_per_m2": 1.88, "asymmetry": 0.92, "isotope": "59Co", "quadrupole_coupling_size_MHz": 19.1, "highest_NQR_line_MHz": 3.72}, "Co2": {"Vzz_1e21_V_per_m2": -3.47, "asymmetry": 0.49, "isotope": "59Co", "quadrupole_coupling_size_MHz": 35.2, "highest_NQR_line_MHz": 7.36}, "B": {"Vzz_1e21_V_per_m2": 0.66, "asymmetry": 0.73, "Vzz_axis": "at 85° to its shortest bond (to Co)", "isotope": "11B", "quadrupole_coupling_size_MHz": 0.65, "highest_NQR_line_MHz": 0.352}}}, "structure": {"cell": {"a": 9.389, "c": 7.341}, "sites": [["Ce", "3a", 0, 0, 0], ["Co", "18g", 0.366, 0, 0.5], ["Co", "18h", 0.0908, 0.9092, 0.3667], ["B", "18h", 0.1478, 0.8522, 0.6226]], "relaxed_in": "r²SCAN", "starting_structure": "a calculated one from the Materials Project"}, "ground_state": {"method": "r²SCAN", "program": "dft", "energy_above_hull_meV_per_atom": 0, "magnetic_order": "ferrimagnetic"}, "notes_on_the_results": {"notes": ["In 10²¹ V/m², Vzz comes out as +1.6 (asymmetry 0.00) at Ce. That isn't given as a value, since the f shell may be partly filled, and this calculation can't be relied on for which of its orbitals are filled.", "By Löwdin's projections, B's p orbital along the axis of Vzz holds 0.91 electrons, and the two across it 0.96 each on average. These counts move charge from anions to cations, so they compare only between sites with like neighbours, and to about 0.03 electron. In our tests an imbalance of under 0.2 electron followed the gradient poorly.", "At Co1 and Co2, a coarser mesh of k-points may change the gradient by up to a quarter, or by 0.04 × 10²¹ V/m² where it is small.", "Where the asymmetry is near 1, Vzz's sign and axis say little."]}, "run_times": {"this_property": ["r²SCAN single point with electric field gradients, 2 runs (19 atoms, spin-polarised): 60 s (540 k-points) and 3.0 min (11×11×11 k-mesh) on 16 vCPUs (AMD EPYC).", "r²SCAN single point (19 atoms, 540 k-points, spin-polarised): 65 s on 16 vCPUs (AMD EPYC).", "Together these used 82 vCPU-minutes."]}}